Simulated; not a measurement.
{"formula": "MgHfPd6", "space_group": "P4/mmm", "property": "Bader charges", "method": {"name": "r²SCAN, with Bader's analysis of the density", "program": "our DFT code", "known_error": "In our tests on over 100 crystals, our DFT code's and VASP's mean charges of an element differed by 0.01 e in the median, and by about 0.3 e at most, in perchlorates, where our DFT code's match a calculation with all the electrons."}, "notes": ["A Bader charge is not an oxidation state: in a salt it's usually smaller, and in an alloy it also counts how the atoms share the space.", "Our own script averages the atoms' charges, and gives any maximum of the density on a bond between two like atoms of a non-metal or metalloid to those atoms.", "Electrons between the atoms, as in an electride, count as an atom's unless the density has a maximum there.", "The values leave out spin–orbit coupling."], "structure": {"cell": {"a": 3.971, "c": 7.875}, "sites": [["Mg", "1a", 0, 0, 0], ["Hf", "1b", 0, 0, 0.5], ["Pd", "1c", 0.5, 0.5, 0], ["Pd", "1d", 0.5, 0.5, 0.5], ["Pd", "4i", 0, 0.5, 0.251]], "relaxed_in": "r²SCAN", "starting_structure": "a calculated one from the Alexandria database"}, "values": {"mean_charges_e": {"Mg": 1.61, "Hf": 1.86, "Pd": -0.58}, "mean_basin_volumes_Å3": {"Mg": 5.5, "Hf": 12.2, "Pd": 17.7}}, "ground_state": {"method": "r²SCAN", "program": "our DFT code", "energy_above_hull_meV_per_atom": 0, "magnetic_order": "none"}, "run_times": {"this_property": ["Our DFT code, r²SCAN single point with Bader charges (8 atoms, 810 k-points): 28 s on 4 vCPUs (AMD EPYC)."]}}